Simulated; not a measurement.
{"formula": "Rb3K3MnBr8", "space_group": "R-3m", "property": "effective masses", "method": {"name": "r²SCAN+U+rVV10 without spin–orbit coupling or phonons, as the bare bands' conductivity masses, averaged over each edge's carriers at 300 K", "program": "The DFT code and BoltzTraP2 26.3.1"}, "notes": ["A carrier's mass is the harmonic mean over directions.", "The distance to the next band is the least at one k-point, among the states within 0.1 eV of the edge.", "A density-of-states mass is that of one band with both spins which would hold as many carriers.", "The moments are held in their order, which a real crystal may have lost at 300 K. Another order, even of nearly the same energy, can halve or double a heavy mass.", "These masses can depend strongly on the U, and with the same U two codes differed by a quarter in one of our tests. Real carriers in such a crystal may hop as small polarons, which are left out.", "Coordinates of k are in the reciprocal axes of the conventional cell.", "The remaining notes are on the crystal's structure and ground state.", "In our tests on five chlorides and bromides, the gap in r²SCAN with a U was up to 1.5 eV too narrow.", "r²SCAN+U+rVV10 can choose the wrong magnetic order, or give one to a crystal that really has none."], "caution": "Some of these results are doubtful; see the notes after them.", "values": {"electron_mass_mₑ": 0.44, "electron_masses_by_direction_mₑ": {"in the ab plane": 0.44, "along c": 0.43}, "electron_density_of_states_mass_mₑ": 0.27, "effective_density_of_conduction_states_at_300_K_per_cm3": 3.5e+18, "conduction_bottom_at": "Γ", "distance_to_the_next_conduction_band_of_its_spin_eV": 1.57, "distance_to_the_conduction_bottom_of_the_other_spin_eV": 0.3, "hole_mass_mₑ": 14, "hole_masses_by_direction_mₑ": {"in the ab plane": 12, "along c": 23}, "hole_density_of_states_mass_mₑ": 9.2, "effective_density_of_valence_states_at_300_K_per_cm3": 7.1e+20, "valence_top_at": "zone-boundary point k = (0, 0.5, 1)", "distance_to_the_next_valence_band_of_its_spin_eV": 0.0, "distance_to_the_valence_top_of_the_other_spin_eV": 0.62}, "structure": {"cell": {"a": 9.217, "c": 23.373}, "sites": [["Rb", "9d", 0.5, 0, 0.5], ["K", "9e", 0.5, 0, 0], ["Mn", "3a", 0, 0, 0], ["Br", "6c", 0, 0, 0.2546], ["Br", "18h", 0.1414, 0.8586, 0.0672]], "relaxed_in": "r²SCAN+U+rVV10 (U = 1.7 eV on Mn)", "starting_structure": "a calculated one from the Alexandria database"}, "ground_state": {"method": "r²SCAN+U+rVV10", "program": "dft", "energy_above_hull_meV_per_atom": 34, "magnetic_order": "ferromagnetic", "kind_of_order_is_decided_in_this_method": false}, "notes_on_the_results": {"notes": ["The remaining notes are on the crystal's structure and ground state.", "The magnetic order is undecided, since the lowest states are too close to rank with confidence. The spins lie 9.2 Å or more apart and hardly couple, so they would be paramagnetic at all but the lowest temperatures.", "The gap depends on the order: in r²SCAN+U+rVV10 and on the same k-points, another state, with opposed spins and no net moment, has a gap that is 0.14 eV wider."], "on_the_method": {"known_error": "We have no test on magnets or on bands as narrow as its holes', whose masses depend strongly on the functional and the U, and whose real carriers often hop as small polarons."}}, "run_times": {"this_property": ["r²SCAN+U+rVV10 single point with band energies, 6 runs (15 atoms, 4×4×4 k-mesh, spin-polarised): from 12 s (bands at 3 k-points) to 63 s (bands at 320 k-points) on 16 vCPUs, summing to 3.3 min.", "BoltzTraP2, band interpolation and Boltzmann transport (15 atoms, 4 bands, 163 irreducible k-points): 3 s on 4 vCPUs (AMD EPYC).", "Together these used 54 vCPU-minutes."]}}